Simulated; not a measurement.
{"formula": "KY3F10", "space_group": "Fm-3m", "property": "spin–orbit splittings at the band edges", "method": {"name": "r²SCAN with spin–orbit coupling", "program": "dft", "known_error": "In our tests on 11 semiconductors with no atom heavier than tellurium, r²SCAN's split-off energies were typically 5% under the measured ones (in Carrier and Wei, arXiv:cond-mat/0403409), while its gaps are usually too narrow, and its spin splittings have had only one test against measurement (Sakano et al., arXiv:1205.3005)."}, "notes": ["The bands, and so the gap, were made self-consistent with spin–orbit coupling, with no atom moved.", "The crystal has an inversion, which with time reversal keeps every level twofold, so no band's spins are split.", "The remaining notes are on the crystal's structure and ground state.", "The gap of a halide in r²SCAN is typically 25 to 35% too narrow, by our tests."], "values": {"r²SCAN_gap_without_the_coupling_eV": 7.64, "r²SCAN_gap_with_the_coupling_eV": 7.63, "valence_top_at": "Γ", "conduction_bottom_at": "Γ", "valence_spin_splitting_meV": 0, "valence_spin_splitting_coefficient_α_eV_Å": 0, "conduction_spin_splitting_meV": 0, "conduction_spin_splitting_coefficient_α_eV_Å": 0}, "structure": {"cell": {"a": 11.54}, "sites": [["K", "8c", 0.25, 0.25, 0.25], ["Y", "24e", 0.2599, 0, 0], ["F", "32f", 0.3879, 0.3879, 0.3879], ["F", "48h", 0, 0.1659, 0.1659]], "relaxed_in": "r²SCAN", "starting_structure": "a measured one from the Crystallography Open Database"}, "ground_state": {"method": "r²SCAN", "program": "dft", "energy_above_hull_meV_per_atom": 0, "magnetic_order": "none"}, "notes_on_the_results": {"notes": ["Without the coupling, the valence edge at Γ is a threefold level. With it, the second pair of levels there lies under 1 meV lower than the first, and the third 20 meV lower. The closest fit to one threefold level has a split-off energy of 20 meV. That doesn't count as a value, since without the coupling another level lies only 59 meV beyond it, and may be among those pairs.", "Without the coupling, the conduction edge isn't a threefold level that lies clear of the other bands, so it gets no split-off energy."]}, "run_times": {"this_property": ["r²SCAN+SOC single point with band energies (28 atoms, 3×3×3 k-mesh, with a search for the band edges over many further k-points): 13 s on 16 vCPUs (AMD EPYC)."]}}